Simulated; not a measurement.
{"formula": "Mn0.25Sc0.75IrSi", "space_group": "Pnma", "property": "random alloy", "of": {"alloy": "Mn1-xScxIrSi", "x": 0.75}, "method": {"name": "r²SCAN on a special quasirandom cell of 48 atoms, at 0 K and without the entropy of mixing", "program": "The DFT code, and icet 4.0 for the arrangement", "known_error": "We have no test on such alloys, and in our tests on eight alloys of two metals, the mixing energy missed the measured or fitted one by 17 meV per atom on average, and by 48 in Cu–Au."}, "notes": ["The cell's spins were started in the antiferromagnetic order that was found for MnIrSi. No other start was tried, so a lower state may exist, and a real alloy's spins may be disordered. The mixing energy is taken from each end member's own lowest state, which for ScIrSi has no moments.", "In our tests on metals, r²SCAN made strong magnets' moments 14% too large on average, and gave moments to many that have no magnetic order, which can also shift a mixing energy.", "The cell holds only 4 Mn atoms, so it is a rough stand-in for a random alloy."], "values": {"mixing_energy_meV_per_atom": 17.7, "interaction_parameter_eV_per_shared_site": 0.283, "formation_energy_eV_per_atom": -1.086, "net_spin_moment_μB_per_atom": null, "mean_sizes_of_spin_moments_in_atomic_spheres_μB": {"Mn": 3.94}, "density_g_per_cm3": 9.55, "volume_Å3_per_atom": 15.53, "volume_above_vegards_law_percent": 0.3}, "structure": {"cell": {"a": 6.435, "b": 4.002, "c": 7.235}, "sites": [[{"Mn": 0.25, "Sc": 0.75}, "4c", 0.0144, 0.25, 0.1829], ["Ir", "4c", 0.1601, 0.25, 0.5607], ["Si", "4c", 0.289, 0.25, 0.8774]], "relaxed_in": "r²SCAN", "starting_structure": "one between the relaxed MnIrSi and ScIrSi, both begun in the structure of MnIrSi, which is a calculated one from the Materials Project"}, "ground_state": {"method": "r²SCAN", "program": "dft", "energy_above_hull_meV_per_atom": 18}, "notes_on_the_results": {"notes": ["The mixing energy takes the end members on the cell's own k-points, and would be 17.7 meV per atom with them on their usual meshes. In our tests on small cells of metals, the k-points left errors of up to 4 meV per atom in the mixing energy.", "The cell's net moment of 0.17 μB per atom doesn't count as a value, since it depends on how this one arrangement shares the atoms between the two directions of spin.", "The structure is the supercell's average, in MnIrSi's symmetry, and the atoms lie up to 0.07 Å from its sites. A learned potential took the relaxation's first steps, and DFT finished it.", "The formation energy is relative to antiferromagnetic δ-Mn (lower in r²SCAN than its usual form), hcp Sc (ferromagnetic in r²SCAN, unlike the real metal; the moments lower that metal by about 40 meV per Sc atom), fcc Ir and diamond Si."]}, "run_times": {"this_property": ["r²SCAN single point, 4 runs (12 atoms, spin-polarised): from 10 s (60 k-points) to 26 s (240 k-points, light settings) on 4 vCPUs (AMD EPYC), summing to 80 s.", "r²SCAN single point, 18 runs (spin-polarised): from 10 s (12 atoms, 240 k-points, light settings) to 32 s (24 atoms, 189 k-points, light settings) on 16 vCPUs (AMD EPYC), summing to 5.2 min.", "r²SCAN relaxation, 3 runs (spin-polarised): from 16 s (12 atoms, 224 k-points, 7 steps) to 40 s (24 atoms, 120 k-points, 6 steps) on 16 vCPUs (AMD EPYC), summing to 85 s.", "r²SCAN single point with band energies, 3 runs (24 atoms, 264 k-points, spin-polarised): from 28 s (bands at 15 k-points) to 81 s (bands at 210 k-points) on 16 vCPUs (AMD EPYC), summing to 2.5 min.", "r²SCAN single point with density of states (24 atoms, 70 k-points, 560-point k-mesh for the density of states, spin-polarised): 36 s on 16 vCPUs (AMD EPYC).", "r²SCAN+SOC single point with density of states (24 atoms, 70 k-points, 560-point k-mesh for the density of states): 19 min on 16 vCPUs (AMD EPYC).", "r²SCAN+SOC single point with band energies (24 atoms, 70 k-points, bands at 14 k-points): 5.5 min on 16 vCPUs (AMD EPYC).", "The learned potential PET-MAD, first guess at the structure, which DFT may not use (12 atoms): 14 s on 4 vCPUs (Intel Xeon).", "r²SCAN single point, 3 runs (12 atoms): from 8 s (224 k-points, light settings) to 17 s (450 k-points) on 4 vCPUs (AMD EPYC), summing to 39 s.", "r²SCAN single point, 5 runs: from 7 s (12 atoms, 224 k-points, spin-polarised, light settings) to 3.8 min (48 atoms, 144 k-points, spin-polarised) on 16 vCPUs (AMD EPYC), summing to 5.0 min.", "r²SCAN relaxation, 2 runs: 10 s (12 atoms, 224 k-points, 6 steps) and 3.4 min (48 atoms, 60 k-points, spin-polarised, 5 steps) on 16 vCPUs (AMD EPYC).", "r²SCAN single point with band energies, 2 runs (12 atoms, 224 k-points): 11 s (bands at 226 k-points) and 17 s (bands at 652 k-points) on 16 vCPUs (AMD EPYC).", "r²SCAN single point with band energies (12 atoms, 224 k-points, bands at 32 k-points): 13 s on 4 vCPUs (AMD EPYC).", "The learned potential PET-OMat, relaxations of the shaken end members, with the choice of their supercell (48 atoms): 23 s on 4 vCPUs (Intel Xeon).", "icet and the learned potential PET-OMat, search for a special quasirandom structure, and its relaxation to start DFT from (48 atoms): 30 s on 4 vCPUs (Intel Xeon).", "Together these used 12 vCPU-hours.", "Of these, the runs added for a random alloy's supercell (methods run: r²SCAN, a learned potential) used 5.0 vCPU-hours.", "A calculation may also rest on runs that weren't added for it.", "Its runs, timed or not, include those on its pure end members."]}}